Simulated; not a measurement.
{"formula": "RbKZrF6", "space_group": "P-31c", "property": "band gap", "method": {"name": "HSE06, without phonons or spin–orbit coupling, but for the values that name the coupling", "program": "dft"}, "notes": ["Coordinates of k are in the reciprocal axes of the conventional cell."], "structure": {"cell": {"a": 6.448, "c": 10.286}, "sites": [["Rb", "2b", 0, 0, 0], ["K", "2c", "1/3", "2/3", 0.25], ["Zr", "2d", "2/3", "1/3", 0.25], ["F", "12i", 0.0709, 0.4079, 0.6413]], "relaxed_in": "r²SCAN", "starting_structure": "a calculated one from the Alexandria database"}, "values": {"band_gap_eV": 9.05, "gap_type": "direct", "valence_top_at": "Γ", "conduction_bottom_at": "Γ", "least_direct_gap_eV": 9.05, "band_gap_with_spin_orbit_eV": 9.04}, "ground_state": {"method": "r²SCAN", "program": "dft", "energy_above_hull_meV_per_atom": 44, "band_gap_eV": 7.71, "magnetic_order": "none"}, "notes_on_the_results": {"notes": ["The valence bands are as high at a point near k = (0.62, −0.29, 0.42), to within 0.01 eV.", "The gap with spin–orbit coupling is HSE06's, less the 0.01 eV that the coupling takes from the gap in r²SCAN on this structure."], "on_the_method": {"known_error": "In our tests on 19 halides to which it gave over 6 eV, HSE06 was 2 eV narrower than the measured gap on average."}}, "run_times": {"this_property": ["HSE06 single point with band energies (18 atoms, 18 k-points, bands at 3 k-points): 22 s on 16 vCPUs (Intel Xeon).", "r²SCAN+SOC single point with band energies (18 atoms, 24 k-points, with a search for the band edges over many further k-points): 10 s on 16 vCPUs (AMD EPYC).", "Together these used 8.5 vCPU-minutes.", "Of these, the runs added for a study of the band edges with spin–orbit coupling (methods run: r²SCAN+SOC) used 2.7 vCPU-minutes.", "A calculation may also rest on runs that weren't added for it."]}}